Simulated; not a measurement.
{"formula": "Y4CoSn8", "space_group": "Pmm2", "property": "magnetic moments under pressure", "method": {"name": "r²SCAN, from cells of slightly less and more volume with the shape and atoms relaxed, at 0 K", "program": "dft", "known_error": "In our tests of r²SCAN on three strongly magnetic metals, the net moment's fall with pressure was within 12% of the measured one in two of them, but three times too small in YFe₂, and in 29 crystals whose d ln m/d ln V was 1 or more, another meta-GGA found no magnetic order in half, and typically differed by a factor of two in the rest."}, "notes": ["The values leave out spin–orbit coupling.", "The remaining notes are on the crystal's structure and ground state.", "r²SCAN puts the magnetic metals Cr, Fe and Co too low in energy beside many of their compounds, so one that has been made can seem unstable, most of all where that element is among its competing phases.", "r²SCAN can give a metal moments that are too large, or that the real one lacks, and can choose the wrong order."], "structure": {"cell": {"a": 4.373, "b": 4.412, "c": 16.824}, "sites": [["Y", "1a", 0, 0, 0], ["Y", "1b", 0, 0.5, 0.4954], ["Y", "1c", 0.5, 0, 0.2004], ["Y", "1d", 0.5, 0.5, 0.7053], ["Co", "1a", 0, 0, 0.7913], ["Sn", "1a", 0, 0, 0.3486], ["Sn", "1a", 0, 0, 0.646], ["Sn", "1b", 0, 0.5, 0.1619], ["Sn", "1b", 0, 0.5, 0.8607], ["Sn", "1c", 0.5, 0, 0.5302], ["Sn", "1c", 0.5, 0, 0.8608], ["Sn", "1d", 0.5, 0.5, 0.0416], ["Sn", "1d", 0.5, 0.5, 0.346]], "relaxed_in": "r²SCAN", "starting_structure": "a calculated one from the Alexandria database"}, "values": {"log_moment_slope_with_log_volume": 6.47, "hydrostatic_bulk_modulus_GPa": 64.5}, "ground_state": {"method": "r²SCAN", "program": "dft", "energy_above_hull_meV_per_atom": 27, "magnetic_order": "antiferromagnetic"}, "notes_on_the_results": {"notes": ["With 2% less and more volume (steps of 0.02 in ln V), and the shape and atoms relaxed, in the same magnetic order, the pressure changes by +1.35 and −1.23 GPa, which is a bulk modulus of 64.5 GPa. Each 1% of volume changes a by 0.24%, b by 0.25% and c by 0.51%.", "The integral of the spin density's size, which is 0.09 μB per atom, changes by −13.68% when squeezed and by +12.19% when stretched, so d ln m/d ln V is 6.47."]}, "run_times": {"this_property": ["r²SCAN relaxation in a fixed cell, 6 runs (26 atoms, 128 k-points, spin-polarised): from 2.7 min (4 steps) to 8.9 min (3 steps) on 16 vCPUs, summing to 33 min."]}}